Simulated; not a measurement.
{"formula": "Mg2SbN", "space_group": "R-3m", "property": "plasma frequency and Fermi velocity", "method": {"name": "r²SCAN", "program": "The DFT code and BoltzTraP2 26.3.1", "known_error": "In our tests on 28 metals, its plasma frequencies missed the measured ones by 13% in the median and were mostly too high, most of all in the magnets Fe and FeSn, at 1.7 and 2.6 times the measured."}, "notes": ["BoltzTraP2 interpolated the bands from 968 irreducible k-points. The sums over the Fermi surface are at 300 K, without spin–orbit coupling. The plasma frequency is Drude's, unscreened. All electrons are taken to have one mean free path λ, which isn't calculated. Correlations that make electrons heavier are left out."], "values": {"plasma_frequency_eV": 6.43, "rms_fermi_velocity_1e5_m_per_s": 16.6, "resistivity_times_mean_free_path_1e-16_ohm_m2": 19.8, "lowest_plasma_frequency_eV": 0.35, "highest_plasma_frequency_eV": 7.88, "resistivity_times_mean_free_path_along_best_axis_1e-16_ohm_m2": 13.2, "resistivity_times_mean_free_path_along_worst_axis_1e-16_ohm_m2": null}, "structure": {"cell": {"a": 3.25, "c": 21.877}, "sites": [["Mg", "6c", 0, 0, 0.2129], ["Sb", "3a", 0, 0, 0], ["N", "3b", 0, 0, 0.5]], "relaxed_in": "r²SCAN", "starting_structure": "a calculated one from the Alexandria database"}, "ground_state": {"method": "r²SCAN", "program": "dft", "energy_above_hull_meV_per_atom": 35, "magnetic_order": "none"}, "notes_on_the_results": {"notes": ["The plasma frequency is 7.88 eV in the ab plane and 0.35 along c, with a root mean square of 6.43. On their own k-mesh, these sums have 0.096 states per eV and atom at the Fermi level.", "The resistivity times λ is 13.2 × 10⁻¹⁶ Ω m² in the ab plane and 5600 along c, with a harmonic mean of 19.8. A product of over 999 isn't given as a value, since it is only rough, and the k-mesh's noise can make it far too low."]}, "run_times": {"this_property": ["r²SCAN single point with band energies, 4 runs (4 atoms, 722 k-points): from 8 s (bands at 132 k-points) to 11 s (bands at 320 k-points) on 4 vCPUs (AMD EPYC), summing to 40 s.", "r²SCAN single point with band energies (4 atoms, 722 k-points, bands at 968 k-points): 6 s on 16 vCPUs (AMD EPYC).", "BoltzTraP2, band interpolation and Boltzmann transport, 3 runs (4 atoms, 2 bands): from 4 s (319 irreducible k-points) to 6 s (968 irreducible k-points) on 4 vCPUs (AMD EPYC), summing to 15 s.", "Together these used 5.3 vCPU-minutes."]}}